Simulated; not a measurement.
{"title": "NH₃(g) + H* → NH₂* + H₂(g), at a surface Si atom on H-covered 4H-SiC(11-20)", "sort": "exchange with a surface group", "process": "epitaxy on 4H-SiC from the vapour, or its doping, pretreatment or contamination", "equation": "NH₃(g) + H* → NH₂* + H₂(g)", "surface": "H-covered 4H-SiC(11-20): the unreconstructed a-plane. Each dangling bond bears H. The site is a surface Si atom. In the equation, * marks a group on the surface.", "molecules": ["ammonia"], "series": [{"series": "exchange with a surface group, as the face changes (reaction: NH₃(g) + H* → NH₂* + H₂(g); crystal: 4H-SiC; cover of the other sites: H)", "what_changes": "the face", "here": "(11-20), at a surface Si atom"}, {"series": "exchange with a surface group, as the reaction changes (crystal: 4H-SiC; face: (11-20); cover of the other sites: H; at a surface Si atom)", "what_changes": "the reaction", "here": "NH₃(g) + H* → NH₂* + H₂(g)"}], "method": {"slab": "The slab has 5 atomic layers, and was built at the bulk's r²SCAN+rVV10 lattice constants. Its lowest layer is held, as is the underside's ending of H. The top's reconstruction and cover were chosen, and weren't tested against others. For this record DFT relaxed all but the 32 held atoms of the slab's 112 (Si₄₀C₄₀H₃₂), in a periodic cell of 10.65 by 10.07 Å at 90° (1.07 nm²) that is 25 Å high. Any DFT that went into making the slab beforehand, as for its lattice constants, was done in our DFT code, another plane-wave PAW code.", "dft": "Plane-wave PAW DFT in VASP 6.6.1, with a cutoff of 500 eV, a 2×2 mesh of k-points shifted from Γ by 0.5 and 0.5 of a step, Gaussian smearing of 0.02 eV and a dipole correction. Each gas is one molecule in a box, at the same cutoff. The PAW datasets are VASP's C_GW_new, H_GW, N_GW_new and Si, whose projectors are applied in real space on slabs. Structures were converged on r²SCAN+rVV10's own forces, to 0.03 eV/Å unless a doubt says otherwise, by our optimiser, in which a learned potential only chooses the next point. Each energy is then a single point from a fresh start, with its total moment held at a whole number. Where a closed shell on a slab had orbitals that polarise easily, or a narrow gap, a start with opposed moments was tried too, and a triplet if that won, if the gap was narrow or, in r²SCAN+rVV10, if one atom had filled and empty levels close together. A molecule with a small gap was tried at other total moments. Other methods began from r²SCAN+rVV10's moments, and on a slab kept an open shell's total. The lowest state is given, and that search can miss a lower one. The values in HSE06-D3(BJ), rev-vdW-DF2 and RPBE are such single points on r²SCAN+rVV10's structures, and not those methods' own minima or saddles. RPBE has no dispersion term, so can put a state that dispersion binds, as it does a large adsorbed molecule, far too high. Short launches in RPBE start each run, seed its spins, and print the charges of r²SCAN+rVV10's orbitals, which they then hold still. Their energies and forces, of which VASP can warn, aren't used.", "search": "Paths were searched with the potential PET-MAD (PET-MAD-S 1.6, learned from r²SCAN without spin), with D3(BJ) added. From 1 choice of reacting atoms it relaxed 104 poses with the bonds half made, tried to climb from 10 of them to saddles, and drove the bonds from 10 other starts, and found 19 paths, repeats included. 2 of the lowest paths were then tried in DFT. The record gives one that runs downhill from the gas if there is one, and otherwise the lowest, preferring those without side reactions. Each saddle has a negative curvature in DFT, and was followed down on both sides. A lower path, or another reaction altogether, may exist. Any barrier between the gas and the path's start wasn't searched for in DFT.", "clusters": "A value “on a cluster” is the slab's in HSE06-D3(BJ), plus the named method's less HSE06-D3(BJ)'s on C3H13NSi, which is cut from each structure around the reacting atoms, with H on its 7 cut bonds. A gas is its own cluster. Those runs are PySCF's, all-electron and scalar-relativistic (X2C), with density fitting and no counterpoise correction. The functionals are in x2c-TZVPPall with added diffuse functions, and the VV10 and rVV10 terms are evaluated on densities that were converged without them. CCSD(T) is on restricted Hartree–Fock orbitals in x2c-TZVPPall, with a frozen core, and without the empty natural orbitals that MP2 and HSE06 hardly fill. MP2 adds those orbitals and the step to x2c-QZVPPall with diffuse functions, without extrapolating. Whatever the cluster leaves out, such as most of a molecule's binding by dispersion, stays the hybrid's. As a test of the cut, the change from r²SCAN+rVV10 to HSE06-D3(BJ) in the barrier differs by 0.08 eV between cluster and slab, or 4% of that value. In six other cases, ωB97M-V's values on a cluster lay a mean 0.07 eV (6%) from its values on the whole slab in our DFT code, mostly binding more, and 0.19 eV (25%) for one adsorption.", "zero_point_terms": "They are harmonic, from the vibrations of 11 atoms at and around the reacting bonds, with all the others held. Each is for r²SCAN+rVV10's own states, and needn't suit a method whose value is between others. DFT's are from central differences of 0.03 Å, which soften the turning of an X–H, so that a free H₂'s or HF's reads up to about 200i cm⁻¹. "}, "known_errors": ["This sort of step hasn't been checked against measurements. Where 17 of our saddles' energies from the gas were set against experiments, mostly for small molecules on silicon and metals, r²SCAN+rVV10 was off by 0.38 eV on average (70% of their mean size), and too low in 16. On the same structures the error was 0.30 eV (55%) in rev-vdW-DF2, 0.28 eV (51%) in RPBE. These checks, and any counts of repeated searches, are from calculations in our DFT code, another code. On our DFT code's structures for 81 cases, VASP's barriers and energies differed from that code's by a mean 0.016 eV in r²SCAN+rVV10 (1.4% of their mean size), by 0.009 eV or less in HSE06-D3(BJ) and RPBE (under 1%), and by 0.031 eV in rev-vdW-DF2 (3%). In the 38 quickest of 64 cases that were repeated whole, r²SCAN+rVV10's values differed by a median 0.013 eV (1%). But three of those searches ended with another path or site, and had values up to fourfold, or 1.5 eV, apart.", "In 94 random steps of this kind, a second search with two to four times the tries found a path more than 0.1 eV lower, or one with no barrier, in 6, where barriers averaged 1.0 eV. Six slower ones hadn't ended, and neither search can find a mechanism that wasn't among its routes.", "In our DFT code, a finer k-mesh moved barriers and reaction energies by under 0.01 eV on average (under 1%), and by 0.17 eV at most.", "Energies are electronic ones, extrapolated to no smearing, with no zero-point, thermal or entropy terms and no spin–orbit coupling. They hold for this slab and coverage, and the slab's size wasn't varied for this case."], "reacting_bonds": {"site_and_mechanism": "the two bonds swap partners", "bonds_to_form": ["N113–Si9", "H114–H111"], "bonds_to_break": ["N113–H114", "Si9–H111"]}, "outcome": "One saddle was found on the path.", "values": [{"quantity": "barrier", "definition": "The energy of the saddle less that of the path's start.", "eV": {"r²SCAN+rVV10": 2.28, "CCSD(T) on a cluster": 2.47, "HSE06-D3(BJ)": 2.28, "rev-vdW-DF2": 2.24, "RPBE": 2.58, "ωB97M-V on a cluster": 2.39}, "agreement": "The slab's 3 methods with dispersion span 0.04 eV, or 2% of r²SCAN+rVV10's value.", "zero_point_term_to_add_eV": {"r²SCAN+rVV10": -0.07}}, {"quantity": "saddle's energy from the gas", "definition": "The energy of the saddle less that of the reactants apart. It's negative where the saddle lies below the gas's level.", "eV": {"r²SCAN+rVV10": 2.1, "CCSD(T) on a cluster": 2.29, "HSE06-D3(BJ)": 2.09, "rev-vdW-DF2": 2.06, "RPBE": 2.62, "ωB97M-V on a cluster": 2.22}, "agreement": "The slab's 3 methods with dispersion agree on the sign, and span 0.04 eV, or 2% of r²SCAN+rVV10's value. RPBE, without dispersion, has the same sign as r²SCAN+rVV10.", "zero_point_term_to_add_eV": {"r²SCAN+rVV10": -0.05}}, {"quantity": "reverse barrier", "definition": "The energy of the saddle less that of the path's end.", "eV": {"r²SCAN+rVV10": 2.56, "CCSD(T) on a cluster": 2.75, "HSE06-D3(BJ)": 2.49, "rev-vdW-DF2": 2.5, "RPBE": 2.63, "ωB97M-V on a cluster": 2.67}, "agreement": "The slab's 3 methods with dispersion span 0.07 eV, or 3% of r²SCAN+rVV10's value.", "zero_point_term_to_add_eV": {"r²SCAN+rVV10": 0.12}}, {"quantity": "largest rise", "definition": "Each method's own largest rise from one state to a later one, between the reactants and the products, among the states that it calculated. In r²SCAN+rVV10 it's from the path's start to the saddle.", "eV": {"r²SCAN+rVV10": 2.28, "CCSD(T) on a cluster": 2.47, "HSE06-D3(BJ)": 2.28, "rev-vdW-DF2": 2.24, "RPBE": 2.62, "ωB97M-V on a cluster": 2.39}, "agreement": "The slab's 3 methods with dispersion span 0.04 eV, or 2% of r²SCAN+rVV10's value.", "zero_point_term_to_add_eV": {"r²SCAN+rVV10": -0.07}}, {"quantity": "adsorption energy", "definition": "The energy of the path's start less that of the reactants apart. It's negative where the gas binds, before it reacts. Only places near the reacting sites were searched.", "eV": {"r²SCAN+rVV10": -0.18, "CCSD(T) on a cluster": -0.17, "HSE06-D3(BJ)": -0.19, "rev-vdW-DF2": -0.18, "RPBE": 0.04, "ωB97M-V on a cluster": -0.18}, "agreement": "The slab's 3 methods with dispersion agree on the sign, and span 0.01 eV, or 6% of r²SCAN+rVV10's value. RPBE, without dispersion, has the opposite sign to r²SCAN+rVV10.", "zero_point_term_to_add_eV": {"r²SCAN+rVV10": 0.02}}, {"quantity": "reaction energy", "definition": "The energy of the products apart less that of the reactants apart. It's negative where the step releases energy. The surface after was relaxed from this path's end, and may not be in its lowest form.", "eV": {"r²SCAN+rVV10": -0.41, "CCSD(T) on a cluster": -0.4, "HSE06-D3(BJ)": -0.34, "rev-vdW-DF2": -0.38, "RPBE": -0.03, "ωB97M-V on a cluster": -0.4}, "agreement": "The slab's 3 methods with dispersion agree on the sign, and span 0.07 eV, or 17% of r²SCAN+rVV10's value.", "zero_point_term_to_add_eV": {"r²SCAN+rVV10": -0.19}}, {"quantity": "reaction energy before anything leaves", "definition": "The energy of the path's end less that of the reactants apart.", "eV": {"r²SCAN+rVV10": -0.46, "CCSD(T) on a cluster": -0.45, "HSE06-D3(BJ)": -0.4, "rev-vdW-DF2": -0.44, "RPBE": -0.01, "ωB97M-V on a cluster": -0.46}, "agreement": "The slab's 3 methods with dispersion agree on the sign, and span 0.06 eV, or 13% of r²SCAN+rVV10's value.", "zero_point_term_to_add_eV": {"r²SCAN+rVV10": -0.17}}, {"quantity": "desorption energy of what leaves", "definition": "The energy of the products apart less that of the path's end. It includes the surface's relaxation afterwards, and no barrier to it was searched for.", "eV": {"r²SCAN+rVV10": 0.04, "CCSD(T) on a cluster": 0.05, "HSE06-D3(BJ)": 0.06, "rev-vdW-DF2": 0.06, "RPBE": -0.02, "ωB97M-V on a cluster": 0.05}, "agreement": "The slab's 3 methods with dispersion agree on the sign, and span 0.02 eV.", "zero_point_term_to_add_eV": {"r²SCAN+rVV10": -0.02}}], "rate_constants": {"about": "log₁₀ of rates in s⁻¹ over one saddle at one site, by harmonic transition-state theory. Each takes its method's energies, and r²SCAN+rVV10's quantum vibrations of the atoms that the zero-point terms cover, with those under 50 cm⁻¹ raised to that. The spread is that of the methods with dispersion. It isn't the whole error, since tunnelling, other paths, anharmonic motion and the other atoms' entropy are left out. None is given where a barrier is too low for the theory, or from a molecule that the method binds by under 3kT. They haven't been checked against measurements, and aren't rates of growth or etching.", "tables": [{"of": "From the gas over the saddle. It's for a free site and an ideal gas at 1 Torr, and holds while adsorbed molecules mostly desorb again. None is given where they would mostly fill the site.", "rates": [{"celsius": 1100, "log10_per_second": {"r²SCAN+rVV10": -4.5, "CCSD(T) on a cluster": -5.2, "HSE06-D3(BJ)": -4.5, "rev-vdW-DF2": -4.4, "RPBE": -6.4, "ωB97M-V on a cluster": -5.0}, "spread_in_decades": 0.8}, {"celsius": 1350, "log10_per_second": {"r²SCAN+rVV10": -3.3, "CCSD(T) on a cluster": -3.9, "HSE06-D3(BJ)": -3.2, "rev-vdW-DF2": -3.1, "RPBE": -4.9, "ωB97M-V on a cluster": -3.6}, "spread_in_decades": 0.8}, {"celsius": 1600, "log10_per_second": {"r²SCAN+rVV10": -2.3, "CCSD(T) on a cluster": -2.8, "HSE06-D3(BJ)": -2.3, "rev-vdW-DF2": -2.2, "RPBE": -3.7, "ωB97M-V on a cluster": -2.6}, "spread_in_decades": 0.6}]}]}, "notes": ["HSE06-D3(BJ)'s exact exchange is on VASP's coarser grid (PRECFOCK = Fast). "], "states": {"about": "All of these are r²SCAN+rVV10's, unless a key names another method. An atom's number is its place in the cell, and a bonded neighbour is any atom within about 1.3 times the sum of the covalent radii, which at a saddle can be a mere contact. Energies count from the surface before the step, with any arriving gas far away. An imaginary wavenumber is from DFT's curvature along a direction that the optimiser's model gave, so its size is roughly a lower limit. Stiff vibrations are the harmonic ones above 1300 cm⁻¹, of the atoms around the reacting bonds alone. A slab's gap and edges are those of the whole thin slab at its k-points, surface states and underside included, so they aren't the material's own. Those points omit Γ, so they can overstate even the slab's gap, and serve only to compare states. Where a molecule has no bound empty level, its LUMO is a state of its box. The dipole is the whole cell's, and is positive where its positive end is on top. Bader's charges are from VASP's smooth valence density, in basins that critic2 found, and in tests lay up to 0.23 e from those of our DFT code (about 6% of Si's, and 10% of H's). ", "in_order": [{"state": "the surface before the step", "is": "a minimum", "lengths_Å": {"Si9–H111": 1.49}, "stiff_vibrations_per_cm": [2159, 3016, 3034], "bonded_neighbours_Å": {"Si9": "H111 1.49, C8 1.87, C11 1.87, C23 1.88", "H111": "Si9 1.49"}, "bader_charges_e": {"Si9": 2.73, "H111": -0.66}, "gap_eV": {"r²SCAN+rVV10": 3.95, "HSE06-D3(BJ)": 4.53}, "band_edges_from_the_vacuum_eV": {"r²SCAN+rVV10": {"highest_filled": -5.6, "lowest_empty": -1.64}, "HSE06-D3(BJ)": {"highest_filled": -5.99, "lowest_empty": -1.46}}, "dipole_e_Å": 0.0}, {"state": "the arriving gas", "is": "a molecule of NH₃", "lengths_Å": {"N113–H114": 1.01}, "stiff_vibrations_per_cm": [1666, 1666, 3452, 3574, 3576], "bonded_neighbours_Å": {"N113": "H115 1.01, H116 1.01, H114 1.01", "H114": "N113 1.01"}, "bader_charges_e": {"N113": -1.25, "H114": 0.42}, "homo_lumo_gap_eV": {"r²SCAN+rVV10": 6.2, "HSE06-D3(BJ)": 6.75}}, {"state": "the path's start", "is": "a minimum", "energy_eV": -0.18, "lengths_Å": {"N113–Si9": 4.24, "H114–H111": 2.9, "N113–H114": 1.02, "Si9–H111": 1.5}, "stiff_vibrations_per_cm": [1654, 1658, 2134, 3020, 3036, 3441, 3565, 3569], "bonded_neighbours_Å": {"Si9": "H111 1.50, C8 1.86, C11 1.87, C23 1.88", "H111": "Si9 1.50", "N113": "H115 1.01, H116 1.01, H114 1.02", "H114": "N113 1.02"}, "bader_charges_e": {"Si9": 2.73, "H111": -0.67, "N113": -1.25, "H114": 0.42, "sum over the atoms from the gas": 0.01}, "gap_eV": {"r²SCAN+rVV10": 3.95, "HSE06-D3(BJ)": 4.48}, "dipole_e_Å": 0.29}, {"state": "the saddle", "is": "a saddle", "energy_eV": 2.1, "lengths_Å": {"N113–Si9": 1.93, "H114–H111": 1.02, "N113–H114": 1.26, "Si9–H111": 1.78}, "angles_deg": {"H114–N113–Si9": 70, "H111–Si9–N113": 70, "N113–H114–H111": 138, "Si9–H111–H114": 81}, "imaginary_wavenumber_per_cm": 1263, "stiff_vibrations_per_cm": [1483, 1502, 1781, 1936, 3005, 3018, 3425, 3538], "bonded_neighbours_Å": {"Si9": "H111 1.78, C11 1.86, C8 1.90, C23 1.92, N113 1.93", "H111": "Si9 1.78", "N113": "H116 1.02, H115 1.02, H114 1.26, Si9 1.93", "H114": "N113 1.26"}, "bader_charges_e": {"Si9": 2.8, "H111": -0.52, "N113": -1.49, "H114": 0.38}, "gap_eV": {"r²SCAN+rVV10": 3.88, "HSE06-D3(BJ)": 4.43}, "dipole_e_Å": 0.27}, {"state": "the path's end", "is": "a minimum", "energy_eV": -0.46, "lengths_Å": {"N113–Si9": 1.72, "H114–H111": 0.74, "N113–H114": 3.26, "Si9–H111": 5.01}, "stiff_vibrations_per_cm": [1559, 3013, 3026, 3537, 3631, 4357], "bonded_neighbours_Å": {"Si9": "N113 1.72, C8 1.86, C11 1.87, C23 1.90", "H111": "H114 0.74", "N113": "H115 1.01, H116 1.01, Si9 1.72", "H114": "H111 0.74"}, "bader_charges_e": {"Si9": 2.88, "H111": -0.02, "N113": -1.67, "H114": 0.02}, "gap_eV": {"r²SCAN+rVV10": 3.94, "HSE06-D3(BJ)": 4.52}, "dipole_e_Å": 0.16}, {"state": "the surface after the step", "is": "a minimum", "lengths_Å": {"N113–Si9": 1.73}, "stiff_vibrations_per_cm": [1559, 3013, 3028, 3535, 3630], "bonded_neighbours_Å": {"Si9": "N113 1.73, C8 1.86, C11 1.87, C23 1.90", "N113": "H115 1.01, H116 1.01, Si9 1.73"}, "bader_charges_e": {"Si9": 2.88, "N113": -1.65}, "gap_eV": {"r²SCAN+rVV10": 3.94, "HSE06-D3(BJ)": 4.52}, "band_edges_from_the_vacuum_eV": {"r²SCAN+rVV10": {"highest_filled": -5.33, "lowest_empty": -1.39}, "HSE06-D3(BJ)": {"highest_filled": -5.74, "lowest_empty": -1.22}}, "dipole_e_Å": 0.15}, {"state": "the leaving gas", "is": "a molecule of H₂", "lengths_Å": {"H114–H111": 0.74}, "stiff_vibrations_per_cm": [4375], "bonded_neighbours_Å": {"H111": "H114 0.74", "H114": "H111 0.74"}, "bader_charges_e": {"H111": -0.03, "H114": 0.03}, "homo_lumo_gap_eV": {"r²SCAN+rVV10": 10.86, "HSE06-D3(BJ)": 11.46}}]}, "structures": {"about": "Positions in Å of the reacting groups and the atoms that hold them, with the vacuum along +z. The slab is periodic in its plane, so two bonded atoms may be printed a cell apart. The minima and saddles are r²SCAN+rVV10's.", "the path's start": "C8 6.19 4.39 13.30; Si9 4.45 5.05 13.33; C11 4.46 6.92 13.32; C23 3.55 4.41 11.82; H111 3.77 4.59 14.58; N113 6.79 3.65 16.57; H114 5.80 3.85 16.52; H115 7.18 4.29 17.25; H116 6.87 2.72 16.97", "the saddle": "C8 6.19 4.41 13.27; Si9 4.43 5.11 13.43; C11 4.51 6.96 13.33; C23 3.56 4.40 11.87; H111 2.79 5.44 14.06; N113 4.35 4.69 15.31; H114 3.25 5.17 14.93; H115 5.05 5.16 15.88; H116 4.34 3.71 15.57", "the path's end": "C8 6.19 4.39 13.30; Si9 4.46 5.07 13.38; C11 4.46 6.93 13.30; C23 3.56 4.41 11.85; H111 0.82 4.41 16.76; N113 3.80 4.61 14.91; H114 1.22 3.79 16.73; H115 3.27 5.27 15.46; H116 4.26 3.92 15.48"}, "run_times": ["relaxations with the learned potential PET-MAD and D3(BJ) (112 atoms): 33 s on 8 vCPUs (AMD EPYC).", "search for the step's paths with the learned potential PET-MAD and D3(BJ) (116 atoms): 931 s on 16 vCPUs (Intel Xeon).", "single points of a molecule or a capped cluster in HSE06-D3(BJ), ωB97M-V, r²SCAN+rVV10, in a triple-zeta basis, in PySCF, 7 runs (2 to 18 atoms): 4 to 83 s each on 8 vCPUs (AMD EPYC).", "CCSD(T) of a molecule or a capped cluster in a triple-zeta basis, with MP2 in a quadruple-zeta one, in PySCF, 7 runs (2 to 18 atoms): 4 to 141 s each on 8 vCPUs (AMD EPYC)."]}